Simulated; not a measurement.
{"step": "Si–H + HF → Si–F + H₂", "site": "a dangling bond on Si, backed by three Si", "place": "0.5 Å into the Si from interface 2, the lower (001) face of Si under HfSiO₄", "stack": "HfSiO₄ on Si(001)", "series": ["a molecule that takes the H off one passivated site (at H126, a dangling bond on Si, backed by three Si) in a stack of HfSiO₄ on Si(001), by the molecule", "the step X–H + HF → X–F + H₂ (X is the site's own atom), at the dangling bonds in a stack of HfSiO₄ on Si(001)"], "model": "The clean cell has 234 atoms and is 10.9 × 10.9 Å in the plane. It repeats 17 Å of Si and 16 Å of amorphous HfSiO₄, with no vacuum. The cell is a periodic stack of 17 Å of Si(001), at its own r²SCAN lattice in the plane, and 16 Å of amorphous HfSiO₄, of about 5.5 g/cm³. The channel's two faces have 24 Si–O and 4 Si–H bonds, and 2 Si–Si between their own atoms. The film has just enough oxygen to close every shell. The learned potentials NEP89 and PET-MAD melted the film and cooled it over about 160 ps, with restraints that kept the faces' chosen bonds, the layers and a small dipole, and kept it from crystallising. It was chosen from several such quenches for a clean gap and a weak field in the channel, in r²SCAN. r²SCAN made and undid 24 defects in it, to let it settle, and relaxed its atoms and its period. A real interface has many local structures, and this is only one model.", "method": "Plane-wave PAW DFT in our DFT code, with waves that fade out about a cutoff of 510 eV and end at 561, the one k-point (¼, ¼, ¼) and 0.01 eV of Gaussian smearing. A model of springs sketched routes for this step, with its possible partners and the sides from which they meet. A learned potential followed those, and proposed 3 routes. The meta-GGA r²SCAN took a single point at each one's top, and relaxed the ends of each, with all atoms free in a fixed lattice. It ran a climbing-image nudged elastic band of five inner images on 1 of them. The screened hybrid HSE06 then relaxed that route's ends and band again. The values in the double range-separated hybrid HISS are single points on HSE06's structures. The values in r²SCAN+rVV10 and the GGA RPBE are single points on r²SCAN's structures. The periodic images of each stage's fitted dipole are removed by this study's own model of layered dielectrics. Every functional's start, top and end were solved with a search for lower electronic states. This is one step at one site of one model, and another mechanism can be lower. The energies have no vibrations, tunnelling or temperature.", "known_errors": "Against 10 measured activation energies of H₂'s reaction with dangling bonds and of the H's loss, with zero-point terms, HSE06 was 0.35 eV off on average (16% of their size). That missed our marks, but beat predicting no change between like cases. The others' mean misses were: HISS 0.36 eV (17%), r²SCAN 0.39 eV (18%). At the Si and Ge of a channel, its barriers counted from H₂ in the gas were on average 0.33 eV too low (21%), and its energies to free an H atom 0.48 eV too high (18%). Some of the measured barriers count from H₂ dissolved in the oxide, which could move that first error by 0.1 eV (6%) either way. Those are all in Si, SiGe, SiC or SiO₂, and no other material's, passivant's or step's energy was checked. In 162 cases drawn at random, a wider search from another seed found a top over 0.1 eV lower in r²SCAN for 11, by up to 1.05 eV (65% of its barrier). In 124 cases, VASP's r²SCAN barrier on the same structures differed by 0.01 eV on average (0.9%). A site alone was relaxed once from the clean stack's structure, with no search for lower forms. ", "conventions": "The reaction energy is the end's less the start's. Each is this route's own local minimum, with the reactants or the products side by side, and their lowest form can lie well under it. Atoms keep their numbers in the clean stack, but for added ones and the site's own H, which follow those, and z runs across the layers. Each near atom is given in one periodic image, so a bond may cross the cell's edge. An IAO charge is an atom's charge in our DFT code's intrinsic atomic orbitals.", "bonds_in_HSE06": {"broken": ["Si8–H235", "F236–H237"], "formed": ["Si8–F236", "H235–H237"]}, "barrier_eV": {"HSE06": 1.52, "HISS": 1.64, "r²SCAN": 1.43, "r²SCAN+rVV10": 1.44, "RPBE": 1.29}, "reverse_barrier_eV": {"HSE06": 1.93, "HISS": 2.09, "r²SCAN": 1.94, "r²SCAN+rVV10": 1.94, "RPBE": 1.75}, "reaction_energy_eV": {"HSE06": -0.41, "HISS": -0.44, "r²SCAN": -0.51, "r²SCAN+rVV10": -0.5, "RPBE": -0.46}, "eV over the neutral passivated site alone and HF in the gas": {"start": {"HSE06": -0.15, "HISS": -0.19, "r²SCAN": -0.32, "r²SCAN+rVV10": -0.48, "RPBE": 0.15}, "top": {"HSE06": 1.37, "HISS": 1.45, "r²SCAN": 1.11, "r²SCAN+rVV10": 0.96, "RPBE": 1.45}, "end": {"HSE06": -0.56, "HISS": -0.64, "r²SCAN": -0.83, "r²SCAN+rVV10": -0.98, "RPBE": -0.3}}, "eV over the neutral passivated site alone and H₂ in the gas": {"start": {"HSE06": 0.63, "HISS": 0.63, "r²SCAN": 0.65, "r²SCAN+rVV10": 0.54, "RPBE": 0.93}, "top": {"HSE06": 2.15, "HISS": 2.27, "r²SCAN": 2.09, "r²SCAN+rVV10": 1.98, "RPBE": 2.22}, "end": {"HSE06": 0.22, "HISS": 0.18, "r²SCAN": 0.15, "r²SCAN+rVV10": 0.04, "RPBE": 0.47}}, "reaction_energy_between_the_separated_parts_eV": {"HSE06": -0.78, "HISS": -0.82, "r²SCAN": -0.98, "r²SCAN+rVV10": -1.02, "RPBE": -0.78}, "agreement_of_the_functionals": {"spread_of_the_barrier": "0.35 eV, or 23% of HSE06's barrier", "all_give_the_reaction_energy_one_sign": true}, "paths": {"HSE06": {"distance_along_it_angstrom": [0.0, 1.12, 2.14, 3.37, 4.87, 6.23, 7.67], "uncorrected_energy_eV": [0.0, 0.29, 0.35, 1.52, 0.3, -0.18, -0.41], "lengths_angstrom": {"Si8–H235": [1.48, 1.49, 1.51, 1.69, 2.49, 2.6, 3.1], "Si8–F236": [3.04, 3.01, 2.92, 2.04, 1.64, 1.62, 1.61], "H235–H237": [3.06, 2.01, 1.52, 0.93, 0.74, 0.74, 0.74], "F236–H237": [0.95, 0.92, 0.94, 1.27, 1.97, 2.3, 2.63]}}, "r²SCAN": {"distance_along_it_angstrom": [0.0, 1.06, 2.15, 3.32, 4.83, 6.22, 7.77], "uncorrected_energy_eV": [0.0, 0.26, 0.37, 1.43, 0.25, -0.25, -0.51], "lengths_angstrom": {"Si8–H235": [1.48, 1.49, 1.51, 1.69, 2.48, 2.6, 3.17], "Si8–F236": [3.03, 2.99, 2.92, 2.06, 1.64, 1.62, 1.61], "H235–H237": [3.05, 2.1, 1.52, 0.93, 0.74, 0.74, 0.74], "F236–H237": [0.95, 0.93, 0.94, 1.29, 1.98, 2.28, 2.65]}}}, "hydrogen's_vibrations_in_r²SCAN": {"moving_atoms_with_all_others_held": ["H235", "H237"], "harmonic_modes_per_cm": {"start": [601, 639, 747, 794, 2194, 3250], "top": ["832i", 282, 1048, 1060, 1653, 2190], "end": [166, 279, 338, 369, 541, 4376]}, "zero_point_energy_to_add_eV": {"barrier": {"H": -0.124, "D": -0.087}, "reverse_barrier": {"H": 0.01, "D": 0.007}, "reaction_energy": {"H": -0.134, "D": -0.095}}}, "rates": {"about": "Estimates as (kT/h) exp(−barrier/kT), with any zero-point term above, and with no entropy or tunnelling. They are for atoms that already lie as at that end, so the supply of a reactant isn't in them. A barrier under 0.15 eV has none, nor has a path with no top between its ends, or an end that is held or that lies over a dip. The isotope ratio is from the harmonic partition functions of the modes above. An error of 0.1 eV is a factor of 18 at 125 °C, and of 6 at 400 °C.", "forward at 125 °C": {"log10_per_second": {"HSE06": -4.8, "HISS": -6.3, "r²SCAN": -3.6, "r²SCAN+rVV10": -3.7, "RPBE": -1.8}, "spread_in_decades": 4.5, "rate_over_that_with_D_for_every_moving_H": 3.1}, "forward at 400 °C": {"log10_per_second": {"HSE06": 2.7, "HISS": 1.8, "r²SCAN": 3.4, "r²SCAN+rVV10": 3.3, "RPBE": 4.4}, "spread_in_decades": 2.6, "rate_over_that_with_D_for_every_moving_H": 2.2}, "reverse at 125 °C": {"log10_per_second": {"HSE06": -11.6, "HISS": -13.7, "r²SCAN": -11.8, "r²SCAN+rVV10": -11.8, "RPBE": -9.4}, "spread_in_decades": 4.3, "rate_over_that_with_D_for_every_moving_H": 1.8}, "reverse at 400 °C": {"log10_per_second": {"HSE06": -1.4, "HISS": -2.6, "r²SCAN": -1.5, "r²SCAN+rVV10": -1.5, "RPBE": 0.0}, "spread_in_decades": 2.6, "rate_over_that_with_D_for_every_moving_H": 1.9}}, "electrons_in_HSE06": {"gap of Si, eV": 1.13, "start": {"iao_charges": {"H235": -0.05, "F236": -0.53, "H237": 0.46, "Si8": 0.09}}, "top": {"iao_charges": {"H235": -0.06, "F236": -0.59, "H237": 0.28, "Si8": 0.37}}, "end": {"iao_charges": {"H235": -0.04, "F236": -0.54, "H237": 0.05, "Si8": 0.61}}}, "ends_in_HSE06": {"start": [{"atom": "H235", "bonds_angstrom": {"Si8": 1.48}}, {"atom": "F236", "bonds_angstrom": {"H237": 0.949}}, {"atom": "H237", "bonds_angstrom": {"F236": 0.949}}, {"atom": "Si8", "bonds_angstrom": {"H235": 1.48, "Si15": 2.343, "Si16": 2.344, "Si5": 2.393}, "bond_angles_degrees": [103.7, 104.3, 109.6, 111.3, 112.1, 115.3]}], "end": [{"atom": "H235", "bonds_angstrom": {"H237": 0.744}}, {"atom": "F236", "bonds_angstrom": {"Si8": 1.61}}, {"atom": "H237", "bonds_angstrom": {"H235": 0.744}}, {"atom": "Si8", "bonds_angstrom": {"F236": 1.61, "Si15": 2.335, "Si16": 2.346, "Si5": 2.426}, "bond_angles_degrees": [103.3, 109.5, 110.1, 111.0, 111.1, 111.7]}]}, "near_atoms_in_HSE06_angstrom": {"start": {"H237": [0.58, -2.44, -0.44], "H235": [-0.35, 0.42, 0.07], "F236": [0.27, -1.94, 0.3], "Si8": [-0.74, 0.68, 1.48], "O159": [0.52, -0.42, -2.85], "O188": [-1.95, 0.47, -2.25], "Si16": [1.03, 1.56, 2.74], "O234": [0.99, 2.16, -2.38], "Si15": [-1.69, -1.14, 2.6], "Si140": [-1.06, -0.44, -3.22], "Si211": [1.62, 0.79, -2.94], "Si5": [-2.54, 2.25, 1.31], "O123": [-3.01, 2.19, -0.25], "O121": [3.13, -2.03, -0.12], "O173": [0.86, -3.56, -1.54], "O125": [-2.91, -2.71, -0.25], "O119": [2.99, 2.7, 0.23], "Si1": [2.21, 3.2, 1.54], "Si3": [3.01, -2.82, 1.31], "O118": [1.11, 4.28, 0.99], "Si14": [1.19, -3.85, 2.57], "Si182": [1.8, -3.51, -2.89], "O216": [3.11, -2.5, -2.79], "Si199": [-0.32, -4.73, -1.43], "O124": [-0.72, -4.92, 0.11], "Si22": [-0.3, 2.9, 4.12], "O130": [-1.61, -4.29, -2.3], "Si13": [-1.67, 4.12, 2.61], "Hf224": [1.56, 3.87, -3.18], "O213": [0.32, 4.86, -2.09], "Si6": [-0.03, 5.36, 1.47]}, "top, those over 0.1 Å from the start": {"H237": [0.0, 0.0, 0.0], "H235": [-0.61, 0.69, -0.13], "F236": [0.63, -0.8, 0.77], "Si8": [-0.68, 0.57, 1.56]}, "end, those over 0.1 Å from the start": {"H237": [-0.36, 2.59, -0.77], "H235": [-0.73, 3.08, -0.34], "F236": [-0.22, 0.11, 0.08], "O123": [-3.1, 2.1, -0.23]}}, "in_a_second_code_eV": {"about": "r²SCAN single points on the same structures, over the start and uncorrected.", "VASP 6.6.1": {"top": 1.44, "end": -0.5}, "our DFT code": {"top": 1.43, "end": -0.51}}, "run_times": ["r²SCAN relaxation in our DFT code (234 atoms): 97 s on 16 vCPUs (AMD EPYC).", "r²SCAN single point with a search for lower states in our DFT code, 5 runs (234 to 236 atoms): 191 to 439 s each on 16 vCPUs (AMD EPYC, Intel Xeon).", "searches for saddles and their ends with a learned potential, and not DFT (236 atoms): 108 s on one shared H100.", "r²SCAN single point in our DFT code, 3 runs (236 atoms): 57 to 87 s each on 16 vCPUs (AMD EPYC, AMD EPYC 9755, Intel Xeon 6975P-C).", "r²SCAN relaxation of a reaction's end in our DFT code, 7 runs (234 to 236 atoms): 111 to 217 s each on 16 vCPUs (AMD EPYC, Intel Xeon, Intel Xeon 6975P-C, Intel Xeon Platinum 8488C).", "r²SCAN elastic band in our DFT code (236 atoms): 1,112 s on 16 vCPUs (AMD EPYC).", "HSE06 relaxation in our DFT code (234 atoms): 419 s on 16 vCPUs (AMD EPYC).", "HSE06 single point with a search for lower states in our DFT code (234 atoms): 46 s on one H200.", "HSE06 relaxation of a reaction's end in our DFT code, 3 runs (234 to 236 atoms): 17 to 21 s each on one H100.", "HSE06 elastic band in our DFT code (236 atoms): 118 s on one H100.", "HSE06 single point with a search for lower states in our DFT code, 4 runs (234 to 236 atoms): 48 to 49 s each on one H100.", "HISS single point with a search for lower states in our DFT code, 5 runs (234 to 236 atoms): 67 to 94 s each on one H100.", "RPBE single point with a search for lower states in our DFT code, 5 runs (234 to 236 atoms): 95 to 208 s each on 16 vCPUs (AMD EPYC, AMD EPYC 9755).", "r²SCAN+rVV10 single point with a search for lower states in our DFT code, 5 runs (234 to 236 atoms): 193 to 299 s each on 16 vCPUs (AMD EPYC, Intel Xeon, Intel Xeon 6975P-C).", "r²SCAN displacements of hydrogen in our DFT code, 3 runs (236 atoms): 484 to 947 s each on 16 vCPUs (Intel Xeon)."]}